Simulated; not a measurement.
{"property": "segregation of a dopant, solute or vacancy to a planar fault", "host": "Rh", "host_structure": "fcc", "fault": "coherent twin boundary on (1 1 1)", "guest": "Zr on a site of Rh", "series": ["Guests on sites of Rh at the coherent twin boundary on (1 1 1) in fcc Rh"], "definition": "A segregation energy is that of the cell with the guest at a site, less that with it at the reference, 8.8 Å from the fault's middle. A negative one means that the fault binds the guest.", "method": "r²SCAN, with plane waves and PAW, in a fixed periodic cell of 192 sites, in which the faults lie 18 Å apart and the guest 9.3 Å from its images. The learned potential PET-MAD, which knows no charge, relaxed 15 starts, with the guest or its neighbours pushed off each site. r²SCAN relaxed every atom, from each ideal site, keeping each start's symmetry. The plane waves faded out smoothly about a cutoff of 450 eV, with Gaussian smearing of 0.2 eV, and energies are taken to zero width. It was relaxed on 4×4×1 k-points, and its energy is on 7×7×2. The DFT code's search for lower electronic states ran on each final structure, on the coarser mesh, and included magnetic ones. PBEsol and RPBE repeated the main sites as single points on r²SCAN's structures, at 360 and 360 eV. The structures were scaled by 0.995 for PBEsol and 1.014 for RPBE, which brings the pure host to that functional's own volume. There is no spin–orbit coupling, and no vibration or temperature. Neighbours are listed out to 3.28 Å, or to 1.22 times the nearest one's distance if that is more.", "known_errors": "No segregation energy has been checked directly. The changes that they imply in an intrinsic fault's energy missed their check against four measured alloys of Cu and Ag, with 5 to 10% of solute: all fell, as measured, but the median error was 75% (8 mJ/m²), and the three of Cu fell too far. Wider or longer cells, or denser k-meshes, moved the energies of ten substitutional solutes in nonmagnetic elemental metals by 0.005 eV (5%) on average, and at most by 0.02. Larger cells weren't tried in compounds. A search with three times the starts and no symmetry changed one of 13 cases drawn at random, none of them an interstitial, by over 0.01 eV. That was Ni in TiN, by 0.06, which can leave its site in several directions. A metal's expansion is an estimate, corrected by the finer mesh's stress and a guessed stiffness, and can differ by 0.05 Å from its relaxed structure's.", "segregation_energy_on_the_site_nearest_the_fault's_middle_eV": {"r2SCAN": -0.048, "PBEsol": -0.053, "RPBE": -0.045}, "agreement": "The methods agree on the sign. They span 0.008, or 16% of their mean size.", "lowest_site_near_the_fault": {"height_ang": -2.2, "segregation_energy_eV": {"r2SCAN": -0.146, "PBEsol": -0.131, "RPBE": -0.12}}, "sites": [{"height_ang": 0.0, "segregation_energy_eV": {"r2SCAN": -0.048, "PBEsol": -0.053, "RPBE": -0.045}, "r2SCAN": {"without_the_guest": {"stacking": "hexagonal", "neighbours_ang": "6 Rh at 2.688, 6 Rh at 2.693", "bader_charge_e": -0.01}, "neighbours_ang": "12 Rh at 2.719", "move_off_the_site_ang": 0.0, "bader_charge_e": 1.71, "segregation_on_the_coarser_mesh_eV": -0.044}}, {"height_ang": -2.2, "segregation_energy_eV": {"r2SCAN": -0.146, "PBEsol": -0.131, "RPBE": -0.12}, "r2SCAN": {"without_the_guest": {"stacking": "cubic", "neighbours_ang": "3 Rh at 2.682, 6 Rh at 2.688, 3 Rh at 2.693", "bader_charge_e": 0.01}, "neighbours_ang": "6 Rh at 2.708, 3 Rh at 2.716, 3 Rh at 2.750", "move_off_the_site_ang": 0.04, "bader_charge_e": 1.72, "segregation_on_the_coarser_mesh_eV": -0.16}}, {"height_ang": -4.39, "segregation_energy_eV": {"r2SCAN": 0.014}, "r2SCAN": {"without_the_guest": {"stacking": "cubic", "neighbours_ang": "3 Rh at 2.682, 9 Rh at 2.688", "bader_charge_e": 0.0}, "neighbours_ang": "6 Rh at 2.709, 6 Rh at 2.725", "move_off_the_site_ang": 0.01, "bader_charge_e": 1.72, "segregation_on_the_coarser_mesh_eV": 0.01}}, {"height_ang": -6.58, "segregation_energy_eV": {"r2SCAN": 0.018}, "r2SCAN": {"without_the_guest": {"stacking": "cubic", "neighbours_ang": "12 Rh at 2.688", "bader_charge_e": 0.0}, "neighbours_ang": "6 Rh at 2.709, 6 Rh at 2.729", "move_off_the_site_ang": 0.0, "bader_charge_e": 1.72, "segregation_on_the_coarser_mesh_eV": 0.009}}, {"height_ang": -8.78, "role": "the reference", "stands_at_eV": 0.0, "r2SCAN": {"without_the_guest": {"stacking": "cubic", "neighbours_ang": "12 Rh at 2.688", "bader_charge_e": 0.0}, "neighbours_ang": "6 Rh at 2.710, 6 Rh at 2.728", "move_off_the_site_ang": 0.0, "bader_charge_e": 1.72}}], "change_in_the_fault's_energy_for_each_percent_of_those_sites_mJ_per_m2": {"about": "It's an estimate for dilute guests spread at random, with no segregation. One part sums the energies on the 5 atomic planes of Rh nearest the fault, and is uncertain by about 2.3, from the reference alone. The other is from the fault's own stress, as each per cent changes the lattice by +0.15%, taken as alike along all axes.", "r2SCAN": -9.1, "its_parts": {"from_the_sites": -8.0, "from_the_lattice": -1.1}}, "relaxation_volume_at_the_reference_from_the_cell's_pressure_r2SCAN_ang3": 6.2, "clean_fault_r2SCAN": {"energy_mJ_per_m2": 118, "expansion_along_the_normal_ang": 0.0, "volume_for_each_site_ang3": 13.73}, "perfect_crystal_r2SCAN": {"space_group": "Fm-3m (225)", "unstrained_cell_to_which_the_indices_refer": {"a_ang": 3.801, "b_ang": 3.801, "c_ang": 3.801, "alpha": 90.0, "beta": 90.0, "gamma": 90.0}, "bulk_modulus_at_fixed_shape_and_sites_GPa": 281}, "structures_r2SCAN": {"about": "The atoms are those nearest the guest, in Å from it, with z along the fault's normal.", "cell_ang": [[8.063, -4.655, 0.0], [0.0, 9.311, 0.0], [0.0, 0.0, 35.118]], "at_a_height_of_0.0_ang": ["Zr 0.000 0.000 0.000", "Rh 1.359 2.354 0.000", "Rh 2.718 0.000 0.000", "Rh -1.359 -2.354 0.000", "Rh 1.359 -2.354 0.000", "Rh -2.718 0.000 0.000", "Rh -1.359 2.354 0.000", "Rh -1.358 0.784 -2.222", "Rh -1.358 0.784 2.222", "Rh 0.000 -1.568 -2.222", "Rh 0.000 -1.568 2.222", "Rh 1.358 0.784 -2.222", "Rh 1.358 0.784 2.222", "Rh -2.682 -1.548 -2.202", "Rh -2.682 -1.548 2.202", "Rh 2.682 -1.548 -2.202", "Rh 2.682 -1.548 2.202", "Rh 0.000 3.097 -2.202", "Rh 0.000 3.097 2.202", "Rh -4.032 -2.328 0.000", "Rh 0.000 4.655 0.000", "Rh 4.032 -2.328 0.000", "Rh -1.343 -0.776 -4.397", "Rh -1.343 -0.776 4.397", "Rh 0.000 1.551 -4.397", "Rh 0.000 1.551 4.397", "Rh 1.343 -0.776 -4.397", "Rh 1.343 -0.776 4.397", "Rh -2.692 3.104 -2.211", "Rh -2.692 3.104 2.211"], "at_the_reference": ["Zr 0.000 0.000 0.000", "Rh 1.355 2.347 0.000", "Rh 2.710 0.000 0.000", "Rh -1.355 -2.347 0.000", "Rh 1.355 -2.347 0.000", "Rh -2.710 0.000 0.000", "Rh -1.355 2.347 0.000", "Rh 1.360 0.785 -2.231", "Rh -1.360 -0.785 2.231", "Rh 1.360 -0.785 2.231", "Rh 0.000 -1.570 -2.231", "Rh 0.000 1.570 2.231", "Rh -1.360 0.785 -2.231", "Rh 2.681 1.548 2.195", "Rh -2.681 -1.548 -2.195", "Rh 0.000 -3.096 2.195", "Rh 2.681 -1.548 -2.195", "Rh -2.681 1.548 2.195", "Rh 0.000 3.096 -2.195", "Rh 4.032 2.328 0.000", "Rh 0.000 4.655 0.000", "Rh 4.032 -2.328 0.000", "Rh 2.693 -3.105 2.204", "Rh 1.343 -3.884 -2.204", "Rh -1.343 3.884 2.204", "Rh -2.693 3.105 -2.204", "Rh 1.344 0.776 4.406", "Rh -1.344 -0.776 -4.406", "Rh 0.000 -1.551 4.406", "Rh 1.344 -0.776 -4.406"]}, "run_times": ["r²SCAN relaxation of the perfect crystal, in the DFT code (1 atoms): 13 s on 8 vCPUs (AMD EPYC).", "r²SCAN relaxation of a fault, with single points of it and of the perfect crystal, in the DFT code (16 atoms): 461 s on 16 vCPUs (AMD EPYC).", "a search of a guest's sites and forms on the learned potential PET-MAD (192 atoms): 59 s on 16 vCPUs (AMD EPYC).", "r²SCAN runs of the wide cell without a guest, in the DFT code, 2 runs (192 atoms): 306 to 958 s each on 16 vCPUs (AMD EPYC, Intel Xeon).", "r²SCAN relaxation and single point of a guest at one site, in the DFT code, 5 runs (192 atoms): 1,136 to 5,700 s each on 32 vCPUs (AMD EPYC, Intel Xeon).", "PBEsol search for the perfect crystal's volume, in the DFT code (1 atoms): 7 s on 8 vCPUs (AMD EPYC).", "PBEsol single points on r²SCAN's structures, in the DFT code, 3 runs (192 atoms): 953 to 2,559 s each on 16 vCPUs (Intel Xeon, Intel Xeon 6975P-C).", "RPBE search for the perfect crystal's volume, in the DFT code (1 atoms): 8 s on 8 vCPUs (AMD EPYC).", "RPBE single points on r²SCAN's structures, in the DFT code, 3 runs (192 atoms): 1,095 to 4,068 s each on 16 vCPUs (AMD EPYC 9755, Intel Xeon, Intel Xeon 6975P-C)."]}